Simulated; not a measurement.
{"formula": "Ba4Mn3PuO12", "space_group": "C2/m", "property": "magnetic ground state among collinear orders", "method": {"name": "r²SCAN+U (U = 1.7 eV on Mn and 1 eV on Pu)", "program": "dft", "known_error": "On oxides and halides with a U in our tests, it told rightly whether a magnet has a net moment or is an antiferromagnet in 158 of 184, missed measured ordered moments by 0.3 μB on average, and gave an order to 10 of 11 that really have none."}, "notes": ["The moments are spins alone, and a site's is that within a sphere whose radius is about 0.4 of its atom's shortest bond.", "A label such as Mn1 counts that element's sites, in the structure's order.", "The values with spin–orbit coupling rest on a further run, with no atom moved and the spins started along c. All the others leave it out. A small change in an actinide's spin doesn't show that the coupling matters little.", "The moments on plutonium are the spins alone, without the orbital moment, which opposes the spin and is usually as large or larger. The real moments on plutonium, and their order, may be quite different, or they may vanish.", "In our tests on oxides, the gap in r²SCAN with a U missed measured ones by 0.5 eV on average, and was about as often too wide as too narrow.", "With spin–orbit coupling a gap in r²SCAN+U is usually too narrow, so it needn't be nearer the real one than the gap without."], "caution": "Some of these results are doubtful; see the notes after them.", "structure": {"cell": {"a": 10.055, "b": 5.821, "c": 10.101, "beta": 108.96}, "sites": [["Ba", "4i", 0.2152, 0, 0.6542], ["Ba", "4i", 0.3693, 0, 0.1058], ["Mn", "2a", 0, 0, 0], ["Mn", "4i", 0.0899, 0, 0.2617], ["Pu", "2d", 0, 0.5, 0.5], ["O", "4i", 0.1025, 0, 0.8712], ["O", "4i", 0.2838, 0, 0.359], ["O", "8j", 0.0512, 0.2331, 0.3705], ["O", "8j", 0.1154, 0.2194, 0.125]], "relaxed_in": "r²SCAN+U (U = 1.7 eV on Mn and 1 eV on Pu)", "starting_structure": "a guess, made by putting other elements into another crystal's structure, and relaxing or resizing it with learned potentials"}, "values": {"magnetic_order": "antiferromagnetic", "kind_of_order_is_decided_in_this_method": true, "net_moment_μB_per_formula_unit": 0.0, "site_moments_μB": {"Mn1": [2.55, -2.55], "Mn2": [2.56, -2.56], "Pu": [3.45, -3.45]}, "with_spin_orbit": {"sizes_of_spin_moments_μB": {"Mn": 2.56, "Pu": 3.27}}, "without_it_on_the_same_k_points": {"sizes_of_spin_moments_μB": {"Mn": 2.56, "Pu": 3.45}}, "list_of_orders": [{"order": "the ground state's order (spins opposed in all of the Mn–Mn pairs at 2.53 Å and 2/3 of the Mn–Pu pairs at 4.05 Å)", "energy_meV_per_magnetic_atom": -30}, {"order": "spins opposed in all of the Mn–Mn pairs at 2.53 Å and 1/3 of the Mn–Pu pairs at 4.05 Å", "energy_meV_per_magnetic_atom": -23}, {"order": "spins opposed in half of the Mn–Mn pairs at 2.53 Å and 2/3 of the Mn–Pu pairs at 4.05 Å", "energy_meV_per_magnetic_atom": -23}, {"order": "parallel spins", "energy_meV_per_magnetic_atom": 0}, {"order": "spins opposed in all of the Mn–Mn pairs at 2.53 Å and all of the Mn–Pu pairs at 4.05 Å", "energy_meV_per_magnetic_atom": 24}, {"order": "Mn opposed to Pu (spins opposed in none of the Mn–Mn pairs at 2.53 Å and all of the Mn–Pu pairs at 4.05 Å)", "energy_meV_per_magnetic_atom": 39}]}, "ground_state": {"method": "r²SCAN+U", "program": "dft", "energy_above_hull_meV_per_atom": 0}, "notes_on_the_results": {"notes": ["By their coarse meshes of k-points, the list's energies can be several meV off.", "The crystal's relaxation began in space group R-3m with 20 atoms in the primitive cell, and didn't keep that symmetry.", "Spins are opposed in all of the Mn1–Mn2 pairs at 2.50 Å. The pairs that O bridges at over 140° are Mn–O–Pu at 4.04 Å (171°), all parallel; and Mn–O–Pu at 4.06 Å (178°), all opposed.", "This is the lowest state found from 13 collinear starts. The list's distances and energies, per Mn or Pu atom, are from rougher runs with fewer k-points, on the structure relaxed from parallel spins. With the two compared states relaxed and with the full k-points, this state lies 37 meV per Mn or Pu atom below parallel spins. The list leaves out further states, from −16.7 up.", "The electrons with a U may settle in several states, and this is the lowest that a search found in this cell. The orbitals with a U have less symmetry than the starting structure, and the atoms were free to follow. An order of f orbitals can distort a crystal far more here than it really does.", "The ground state's band edges weren't searched for again with spin–orbit coupling, so its gap with that may be too wide."]}}